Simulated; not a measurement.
{"property": "how strain changes a hop's barrier", "host": "fcc Pt", "formula": "Pt", "defect": "Mg on a site of Pt paired with a vacancy of Pt", "symbol": "Mg_Pt–v_Pt", "method": "Plane-wave PAW DFT, in a supercell of 108 sites with 4×4×4 k-points, Methfessel–Paxton smearing of 0.2 eV and the defect's own symmetry, at 0 K and without vibrations, dispersion or spin–orbit coupling. The starts are the lowest form and the highest saddle of the lowest path for long-range travel that a search with elastic bands had found in r²SCAN, without strain and with an older build. That path keeps the vacancy within 4.0 Å of the guest. PBEsol relaxed the atoms to 0.005 eV/Å without strain, and to 0.01 at each strain of the series. The saddle, to twice those forces, came from a minimum-mode search on 2×2×2 k-points that tested its curvature and order once but not its ends, and was mostly followed by relaxations across that mode and our own Newton steps along it. r²SCAN and RPBE each moved the atoms again, without strain. Each method has its own lattice and elastic constants, and its cutoff's middle is 390 eV in PBEsol, 570 eV in r²SCAN and 390 eV in RPBE. Each relaxed cell was searched for lower electronic states of that symmetry. A strained one starts from the unstrained structure and magnetic order, so another form may come lower under strain. Dipoles come from the stress less the perfect supercell's, averaged over the defect's own symmetry.", "known_error": "This kind missed its check against measurements. The main methods missed five measured migration volumes, all small and four of them in metals, by 93% of their mean size on average, and one in its sign. PBEsol came within 15% on average of ten activation volumes of diffusion in Cu, Ag, Au and Al, but those are mostly the vacancy's formation. Five interstitials' anisotropies at rest in bcc metals came within 4% on average, though four were measured only as one range. No compound or saddle's anisotropy was checked. The k-mesh suits the barrier and the migration volume, in which its error mostly cancels, but is coarse for each state's own relaxation volume and dipole. ", "definitions": "Strain and stress are positive in tension. The conventional cell's a lies along x and its b in the plane of x and y, and tensors are listed as xx, yy, zz, yz, xz and xy. The elastic dipole is minus the formation energy's slope in the strain, with the atoms' chemical potentials fixed. The relaxation volume is that energy's slope in the pressure, where 1 Å³ is 6.24 meV/GPa. It's the crystal's change of volume at a fixed number of sites. An atom's listed neighbours are only its nearest, and may leave out bonds that are over about a tenth longer. So these volumes and the series leave out the new site that a vacancy's atom may take elsewhere, which its formation volume and enthalpy would include. The barrier is the saddle's energy over the lowest form's, which needn't lie beside it, and leaves out the defect's formation. The migration dipole is the saddle's less the mean over the lowest form's orientations, and a positive migration volume means that pressure raises the barrier. Under biaxial strain the crystal is a film on the named plane with a free face, and under uniaxial stress a bar along the named direction with free sides, both by linear elasticity. Slopes are for the printed orientation under each equivalent plane or direction. The series takes at each sign the one that lowers the energy most, as if the defect could turn, and does so for the form and the saddle separately, so it gives the easiest copy of this hop, which needn't be enough for long-range travel. The barrier's slopes hold only while a strain splits the lowest form's orientations by less than kT.", "notes": ["Another form lay within 0.15 eV of the lowest, and could fall below it under strain.", "r²SCAN has no value for the lowest form, since the perfect supercell fell into another electronic state.", "r²SCAN has no value for the saddle, since the perfect supercell fell into another electronic state."], "host_crystal": {"space_group": "Fm-3m", "a_b_c_Å": {"PBEsol": [3.918, 3.918, 3.918], "r²SCAN": [3.94, 3.94, 3.94], "RPBE": [3.992, 3.992, 3.992]}, "volume_per_atom_Å3": {"PBEsol": 15.03, "r²SCAN": 15.29, "RPBE": 15.91}, "bulk_modulus_GPa": {"PBEsol": 288, "r²SCAN": 272, "RPBE": 231}, "elastic_constants_in_PBEsol_GPa": {"C11": 359, "C12": 253, "C44": 76}}, "lowest_form": {"structure_in_PBEsol": {"point_group_within_0.04_Å": "4mm", "in_words": "One Mg has 12 Pt at 2.73 to 2.75 Å, and lies on a site of Pt, which in the perfect crystal has 12 neighbours at a mean 2.77 Å. A site of Pt, which in the perfect crystal has 12 neighbours at a mean 2.77 Å, is empty, with 12 Pt at 2.69 to 2.70 Å from its middle.", "nearest_atoms_Å": ["Mg 1.96 0.00 0.00", "Pt -1.95 1.90 1.90", "Pt -1.95 -1.90 1.90", "Pt -1.95 1.90 -1.90", "Pt -1.95 -1.90 -1.90", "Pt -0.03 1.90 0.00", "Pt -0.03 0.00 1.90", "Pt -3.87 1.91 0.00", "Pt -3.87 0.00 1.91", "Pt -0.03 -1.90 0.00", "Pt -0.03 0.00 -1.90", "Pt -3.87 -1.91 0.00", "Pt -3.87 0.00 -1.91", "Pt 1.94 1.93 1.93", "Pt 1.94 -1.93 1.93", "Pt 1.94 1.93 -1.93", "Pt 1.94 -1.93 -1.93", "Pt 3.90 1.95 0.00", "Pt 3.90 0.00 1.95", "Pt 3.90 -1.95 0.00"]}, "Bader_charges_and_volumes_in_PBEsol": "Mg +1.62 e and 4.8 Å³", "elastic_dipole_eV": {"PBEsol": [-12.9, -12.6, -12.6, 0.0, 0.0, 0.0], "RPBE": [-10.5, -10.2, -10.2, 0.0, 0.0, 0.0]}, "relaxation_volume_Å3": {"PBEsol": -7.1, "RPBE": -7.1}}, "saddle": {"structure_in_PBEsol": {"point_group_within_0.04_Å": "m", "in_words": "One Mg has 12 Pt at 2.68 to 2.90 Å, and lies 0.17 Å from a site of Pt, which in the perfect crystal has 12 neighbours at a mean 2.77 Å. One Pt lies between the sites, with 4 Pt at 2.54 Å. A site of Pt, which in the perfect crystal has 12 neighbours at a mean 2.77 Å, is empty, with 10 Pt at 2.57 to 2.90 Å and 1 Mg at 2.60 Å from its middle. A site of Pt, which in the perfect crystal has 12 neighbours at a mean 2.77 Å, is empty, with 7 Pt at 2.57 to 2.72 Å and 4 Pt at 2.88 to 2.92 Å from its middle.", "nearest_atoms_Å": ["Mg -2.10 -0.65 0.00", "Pt 0.67 0.23 0.00", "Pt -0.30 -0.77 2.13", "Pt -0.30 -0.77 -2.13", "Pt 1.71 1.18 2.12", "Pt 1.71 1.18 -2.12", "Pt 1.59 2.97 0.00", "Pt -0.18 -2.52 0.00", "Pt -2.13 3.04 0.00", "Pt 3.56 1.11 0.00", "Pt 3.57 -2.64 0.00", "Pt -2.18 1.17 1.98", "Pt -2.18 1.17 -1.98", "Pt 1.68 -2.65 1.94", "Pt 1.68 -2.65 -1.94", "Pt -4.13 1.16 0.00", "Pt -0.27 3.07 1.96", "Pt -0.27 3.07 -1.96", "Pt 3.60 -0.76 1.95", "Pt 3.60 -0.76 -1.95"]}, "Bader_charges_and_volumes_in_PBEsol": "Mg +1.62 e and 5.0 Å³; Pt -0.05 e and 18.3 Å³", "elastic_dipole_eV": {"PBEsol": [-9.8, -11.3, 0.0, 0.0, 0.0, -2.0], "RPBE": [-7.5, -8.7, 0.4, 0.0, 0.0, -1.9]}, "relaxation_volume_Å3": {"PBEsol": -3.9, "RPBE": -3.7}}, "hop": {"largest_moves_between_its_ends": "Pt by (-1.9, 1.8, 0.0) Å", "barrier_eV": {"PBEsol": 1.33, "RPBE": 1.1}, "migration_dipole_eV": {"PBEsol": [2.9, 1.4, 12.7, 0.0, 0.0, -2.0], "RPBE": [2.8, 1.5, 10.7, 0.0, 0.0, -1.9]}, "migration_volume_Å3": {"PBEsol": 3.1, "RPBE": 3.5}, "slopes_of_the_barrier": {"meV_per_%_of_biaxial_strain": {"(1 1 1), (1 1 -1)": {"PBEsol": -74, "RPBE": -67}, "(1 -1 -1), (1 -1 1)": {"PBEsol": -14, "RPBE": -8}}, "meV_per_%_of_strain_under_uniaxial_stress": {"[1 0 0]": {"PBEsol": 29, "RPBE": 23}, "[0 1 0]": {"PBEsol": 50, "RPBE": 40}, "[0 0 1]": {"PBEsol": -109, "RPBE": -89}}}, "classical_rates_with_an_assumed_prefactor_of_1e13_per_s": {"at_400_°C": {"log10_of_hops_per_s": {"PBEsol": 3.0, "RPBE": 4.8}, "factor_at_1_GPa_of_pressure": {"PBEsol": 0.71, "RPBE": 0.69}, "range_of_the_methods_in_decades": 1.8}}}, "agreement_of_the_methods": "Each of the defect's volumes and slopes has 2 methods. Of the 8 that aren't close to zero, they agree on every sign, and their range is a median 15% of the largest size.", "series_in_PBEsol": {"hydrostatic_pressure": {"volume_change_%": [-1.5, 0.0, 1.5], "pressure_GPa": [4.5, 0.0, -4.13], "lowest_form": {"mean_distance_from_Mg_to_its_12_nearest_Pt_Å": [2.729, 2.745, 2.761], "mean_distance_from_an_empty_site_of_Pt_to_its_neighbours_Å": [2.682, 2.697, 2.713]}, "saddle": {"mean_distance_from_Mg_to_its_12_nearest_Pt_Å": [2.767, 2.783, 2.799], "mean_distance_from_an_empty_site_of_Pt_to_its_neighbours_less_any_that_has_left_its_site_Å": [2.74, 2.756, 2.771]}, "barrier_eV": [1.418, 1.332, 1.248]}, "biaxial_strain_on_(1 1 1)_unless_another_is_named": {"strain_%": [-2.0, -1.0, 0.0, 1.0, 2.0], "stress_GPa": [-8.05, -3.65, 0.0, 3.17, 6.1], "volume_change_per_unit_strain": 0.78, "lowest_form": {"mean_distance_from_Mg_to_its_12_nearest_Pt_Å": [2.728, 2.737, 2.745, 2.753, 2.762], "mean_distance_from_an_empty_site_of_Pt_to_its_neighbours_Å": [2.68, 2.689, 2.697, 2.705, 2.713]}, "saddle": {"plane": ["(1 -1 -1)", "(1 -1 -1)", null, "(1 1 1)", "(1 1 1)"], "mean_distance_from_Mg_to_its_12_nearest_Pt_Å": [2.768, 2.775, 2.783, 2.792, 2.801], "mean_distance_from_an_empty_site_of_Pt_to_its_neighbours_less_any_that_has_left_its_site_Å": [2.738, 2.747, 2.756, 2.763, 2.768]}, "barrier_eV": [1.305, 1.335, 1.332, 1.255, 1.17]}, "uniaxial_stress_along_[1 0 0]_unless_another_is_named": {"strain_%": [-1.0, 0.0, 1.0], "stress_GPa": [-1.44, 0.0, 1.56], "volume_change_per_unit_strain": 0.17, "lowest_form": {"direction": ["[1 0 0]", null, "[0 1 0]"], "mean_distance_from_Mg_to_its_12_nearest_Pt_Å": [2.742, 2.745, 2.746], "mean_distance_from_an_empty_site_of_Pt_to_its_neighbours_Å": [2.695, 2.697, 2.699]}, "saddle": {"direction": ["[0 1 0]", null, "[0 0 1]"], "mean_distance_from_Mg_to_its_12_nearest_Pt_Å": [2.784, 2.783, 2.786], "mean_distance_from_an_empty_site_of_Pt_to_its_neighbours_less_any_that_has_left_its_site_Å": [2.754, 2.756, 2.757]}, "barrier_eV": [1.281, 1.332, 1.221]}}, "run_times": ["PBEsol relaxation and search for lower states of the perfect supercell, in the DFT code (108 atoms): 98 s on 32 vCPUs (AMD EPYC).", "PBEsol relaxation and search for lower states, in the DFT code (107 atoms): 155 s on 32 vCPUs (AMD EPYC).", "PBEsol relaxations and searches for lower states under strain of the perfect supercell, in the DFT code, 6 runs (108 atoms): 255 to 573 s each on 32 vCPUs (AMD EPYC, AMD EPYC 9755).", "PBEsol relaxations and searches for lower states under strain, in the DFT code, 3 runs (107 atoms): 450 to 1,546 s each on 32 vCPUs (AMD EPYC, Intel Xeon).", "PBEsol saddle search, in the DFT code (107 atoms): 1,331 s on 32 vCPUs (Intel Xeon).", "PBEsol saddle search and search for lower states, in the DFT code (107 atoms): 386 s on 32 vCPUs (AMD EPYC).", "PBEsol saddle searches and searches for lower states under strain, in the DFT code, 3 runs (107 atoms): 1,056 to 7,077 s each on 32 vCPUs (AMD EPYC 9755, Intel Xeon).", "r²SCAN relaxation and search for lower states of the perfect supercell, in the DFT code (108 atoms): 297 s on 32 vCPUs (AMD EPYC).", "r²SCAN relaxation and search for lower states, in the DFT code (107 atoms): 1,245 s on 32 vCPUs (AMD EPYC).", "r²SCAN saddle search and search for lower states, in the DFT code (107 atoms): 2,762 s on 32 vCPUs (Intel Xeon).", "RPBE relaxation and search for lower states of the perfect supercell, in the DFT code (108 atoms): 120 s on 32 vCPUs (AMD EPYC).", "RPBE relaxation and search for lower states, in the DFT code (107 atoms): 1,581 s on 32 vCPUs (Intel Xeon).", "RPBE saddle search and search for lower states, in the DFT code (107 atoms): 801 s on 32 vCPUs (Intel Xeon)."]}